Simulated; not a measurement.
{"formula": "VW2Ir9", "space_group": "P4/mmm", "property": "magnetic ground state among collinear orders", "method": {"name": "r²SCAN", "program": "dft", "known_error": "On metals of V to Ni other than oxides and halides in our tests, it told rightly whether a magnet has a net moment or is an antiferromagnet in 82 of 96, made strong magnets' net moments 14% too large on average, and gave moments to 13 of 22 that have no magnetic order. Its competing phases and elements may have used any of our builds. Put on one zero, their energies agreed within 0.13 meV per atom in nine of ten, but about one magnetic run in fifty ended in another state."}, "notes": ["The moments are spins alone, and a site's is that within a sphere whose radius is about 0.4 of its atom's shortest bond.", "A label such as Ir1 counts that element's sites, in the structure's order.", "The values with spin–orbit coupling rest on a further run, with no atom moved and the spins started along c. All the others leave it out.", "The polarisation is averaged over about 0.1 eV.", "Moments that are too large can reverse the polarisation's sign, as they do in iron.", "In our tests r²SCAN made most magnetic metals' net moments too large, a few by over half. A weak moment can be several times too large, and even a large one may not be real."], "caution": "Some of these results are doubtful; see the notes after them.", "values": {"magnetic_order": "ferromagnetic", "kind_of_order_is_decided_in_this_method": false, "net_moment_μB_per_formula_unit": 0.85, "magnetisation_T": 0.058, "site_moments_μB": {"V": 1.06, "W": 0.07, "Ir1": -0.13, "Ir4": -0.06}, "spin_polarisation_at_fermi_level_percent": 31, "with_spin_orbit": {"sizes_of_spin_moments_μB": {"V": 1.07}, "net_spin_moment_μB_per_formula_unit": 0.88}, "without_it_on_the_same_k_points": {"sizes_of_spin_moments_μB": {"V": 1.05}, "net_spin_moment_μB_per_formula_unit": 0.85}, "list_of_orders": [{"order": "parallel spins", "energy_meV_per_magnetic_atom": 0}, {"order": "spins opposed in none of the V–V pairs at 3.85 Å and all at 11.56 Å", "energy_meV_per_magnetic_atom": 1.3}, {"order": "no moments", "energy_meV_per_magnetic_atom": 24}, {"order": "spins opposed in all of the V–V pairs at 3.85 Å and all at 11.56 Å (0.5 μB on V)", "energy_meV_per_magnetic_atom": 29}]}, "structure": {"cell": {"a": 3.853, "c": 11.563}, "sites": [["V", "1a", 0, 0, 0], ["W", "2g", 0, 0, 0.3291], ["Ir", "1c", 0.5, 0.5, 0], ["Ir", "2e", 0, 0.5, 0.5], ["Ir", "2h", 0.5, 0.5, 0.3335], ["Ir", "4i", 0, 0.5, 0.1668]], "relaxed_in": "r²SCAN", "starting_structure": "a calculated one from the Alexandria database"}, "ground_state": {"method": "r²SCAN", "program": "dft", "energy_above_hull_meV_per_atom": 45}, "notes_on_the_results": {"notes": ["By their coarse meshes of k-points, the list's energies can be several meV off.", "The magnetic order is undecided, since the lowest states are too close to rank with confidence. One of them has opposed spins and no net moment, and the values are for another.", "This is the lowest state found from eight collinear starts. The list's distances and energies, per V, are from rougher runs with fewer k-points, on the structure relaxed from parallel spins. With the two compared states relaxed and with the full k-points, the best other state lies 2.1 meV per V higher."]}}